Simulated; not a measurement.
{"formula": "Ba2GaSbO6", "space_group": "Fm-3m", "property": "orbital make-up of the electronic states", "method": {"name": "r²SCAN, with Löwdin's projections of the states", "program": "our DFT code", "known_error": "In our tests on 61 crystals, our DFT code and VASP agreed within 0.05 eV on a centre and 1 point on a share nine times in ten, but another choice of orbitals often changes a share by 10 to 60% of itself, and typically moves a centre by 0.1 eV, or by 0.3 for an early metal's d and 0.7 for a metal's p."}, "notes": ["Our DFT code projects the states on free atoms' orbitals, made orthogonal by Löwdin's method, and our own script averages over energy, so counts and shares are approximate.", "A shell's centre is the mean energy of the middle 80% of its filled states, over all its element's atoms, and its marks are the means around their 10% and 90% points. Its count includes its share of the bonds, so a formally empty shell has one too.", "What a shell has below the lowest energy that is counted, as in the 2s bands of N, O and F, is left out, so its count can be short.", "Energies are from the valence-band top, and states are counted down to −12 eV, or −17 for Ba 5p, Ga 4s and Sb 5s. A shell may have gaps between its marks, so its centre is a mean and needn't be a level. Weight in a distant band can pull a mark far out, and the centre too.", "The shares of the highest filled and the lowest empty state are means over any states that are degenerate with them. Those within 0.3 eV can differ, since a flatter band nearby can outweigh that state.", "The rest of the states lies in shells that aren't named, such as most elements' outer s, or in no orbital, as between the atoms. Most metals' empty p shells aren't projected on, so their neighbours' counts and shares take in part of that weight.", "The empty d shell of Ba is projected on for the shares, and not for the counts.", "The d shell of Ba is wide enough to take in part of the neighbours' states, so its weight in the filled states can be too high.", "These states are calculated without spin–orbit coupling, which would split Ba 5p and Sb 5p.", "The remaining notes are on the crystal's structure and ground state.", "The gap in r²SCAN is typically 20 to 30% too narrow, by our tests."], "values": {"filled_shells": {"Ba 5p": {"electrons_per_atom": 5.9, "centre_eV": -9.94, "lower_mark_eV": -10.3, "upper_mark_eV": -8.1}, "Ga 4s": {"electrons_per_atom": 0.5, "centre_eV": -6.34, "lower_mark_eV": -8.7, "upper_mark_eV": -3.3}, "Ga 4p": {"electrons_per_atom": 0.8, "centre_eV": -4.17, "lower_mark_eV": -8.3, "upper_mark_eV": -1.7}, "Sb 5s": {"electrons_per_atom": 0.7, "centre_eV": -8.07, "lower_mark_eV": -9.2, "upper_mark_eV": -6.2}, "Sb 5p": {"electrons_per_atom": 1.1, "centre_eV": -4.57, "lower_mark_eV": -6.8, "upper_mark_eV": -2.3}, "O 2p": {"electrons_per_atom": 5.2, "centre_eV": -1.85, "lower_mark_eV": -5.5, "upper_mark_eV": -0.4}}, "shares_within_0.3_eV_of_the_valence_band_top_percent": {"O 2p": 97, "Ba 5d": 2, "the rest": 2}, "shares_within_0.3_eV_of_the_conduction_band_bottom_percent": {"Ga 4s": 32, "Sb 5s": 32, "O 2p": 11, "the rest": 25}, "shares_of_the_highest_filled_state_percent": {"O 2p": 99, "the rest": 1}, "shares_of_the_lowest_empty_state_percent": {"Ga 4s": 34, "Sb 5s": 33, "O 2p": 4, "the rest": 28}}, "structure": {"cell": {"a": 8.059}, "sites": [["Ba", "8c", 0.25, 0.25, 0.25], ["Ga", "4a", 0, 0, 0], ["Sb", "4b", 0.5, 0.5, 0.5], ["O", "24e", 0.2513, 0, 0]], "relaxed_in": "r²SCAN", "starting_structure": "a calculated one from the Alexandria database"}, "ground_state": {"method": "r²SCAN", "program": "our DFT code", "energy_above_hull_meV_per_atom": 0, "magnetic_order": "none"}, "notes_on_the_results": {"notes": ["The highest energy at which Ba 5p holds most of the states is −9.60 eV, with no empty range between that and the next filled states."]}, "run_times": {"this_property": ["Our DFT code, r²SCAN single point with density of states, 2 runs (10 atoms, 6×6×6 k-mesh, 12×12×12 k-mesh for the density of states): 6 s each on 16 vCPUs (AMD EPYC).", "Of these, the runs added for the analysis of the shells (methods run: r²SCAN) used 96 vCPU-seconds.", "Of these, the runs added for the analysis of the band edges (methods run: r²SCAN) used 96 vCPU-seconds.", "A calculation may also rest on runs that weren't added for it."]}}